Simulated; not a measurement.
{"material": "amorphous SiO₂/largely crystalline HfO₂ with an oxide layer of Ti, at 3.6×10¹⁴ cations/cm²", "family": "thinner and thicker dipole layers between amorphous silica and largely crystalline hafnia", "design": {"dopant": "Ti", "codopant": null, "share": 50, "cations": 4}, "added_cations_1e14_per_cm2": {"Ti": 3.63}, "method": "Learned potentials made this structure. NEP89 quenched the two films, and PET-MAD relaxed them, and then, with every mass set to 25 u, melted the middle of the stack at 5000 K, held it at 3200 K for 4.5 ps, cooled it to 1400 K in 9 ps and then to 100 K, and relaxed it. r²SCAN at 500 eV (PAW, Γ point, dipole correction) then relaxed it for up to 12 steps, towards 0.12 eV/Å. Atoms tagged 0 stayed where the potentials put them, and those tagged 2 moved as one body. The undoped stacks' and crystalline oxides' values were calculated beforehand in the DFT code, with the same PAW files. A threshold shift is the vacuum step of a blank, which is the same stack with a layer of HfO₂, less this stack's. The blank's layer has as many cations as this one. What HSE06 adds to the blank is taken from a blank with eight. No cell was tested for whether bonds still join the silica to the hafnia.", "check_against_measurements": "At this dose the method failed its check. With La, Al and Y, mean shifts from the blank were 0.165 V off, where predicting no shift gives 0.166, though the three came out in the measured order. From the stack with no layer, which wasn't the check's zero, they were 0.05 V off. The measured values were interpolated or scaled from other doses, and the other elements and quantities are unchecked at this one. Measured with Ti alone, in other stacks: about +0.25 V for 1 nm of its oxide (Maeng et al., Applied Physics Letters 96, 082905, 2010).", "limits": "There is no silicon channel, gate metal or fixed charge, and the layer was put at the interface by hand. The potentials have no explicit long-range electrostatics. PET-MAD's energies favour large dipoles more than r²SCAN's do, so it probably exaggerates differences between layers. The slab's free faces can set its gap. The melt's height is fixed by an assumed volume for each oxide, which the added thickness mostly repeats.", "note": "This is one small glass. Its step scatters from glass to glass by 0.6 to 1.2 V, depending on the layer, so only the mean of many is a prediction. A state's shares are as the DFT code divides it among the atoms, and another division would give other shares.", "zero_of_the_shifts": "The blank only adds HfO₂ to HfO₂, which should shift nothing, yet its vacuum step lies 0.21 ± 0.05 V from that of the stack with no layer, for an unknown cause. So the zero of these shifts is unsure by about that much, and those from the blank were mostly more negative than the measured ones. This layer's mean shift is negative from the blank and positive from the stack with no layer, so the calculation doesn't show which way it moves a threshold.", "threshold_shift_of_all_cells_V": {"mean": -0.083, "standard_error": 0.065, "cells": 126, "mean_from_the_stack_with_no_layer": 0.122}, "r2SCAN": {"vacuum_step_hafnia_less_silica_eV": -0.894, "slab_gap_eV": 3.097, "highest_filled_state_shares": {"Si": 0.0, "O": 0.95, "Hf": 0.05, "Ti": 0.0}, "lowest_empty_state_shares": {"Si": 0.01, "O": 0.23, "Hf": 0.02, "Ti": 0.74}, "threshold_shift_V": -0.708, "largest_force_left_eV_per_angstrom": 0.036, "dopants": {"Ti": {"effective_coordination_number": 3.88, "oxygen_bond_angstrom": 1.826, "share_of_its_oxygens_on_Si": 0.67, "share_of_its_oxygens_on_Hf": 0.33}}, "Si_O_Si_bridges": 42, "oxygens_on_one_Si": 12, "O_O_bonds": 0}, "structure_from_the_learned_potentials": {"cell_angstrom": [10.5, 10.5, 28.0], "elements": "Si Si O O Si O O Si O Si Si Si O O O O Si Si O O O O Si O O O O O Si O Si O O O O O Si O Si O Si O O O O O O O O O Si O Si Si Si Si O Si O O O O O Si Si O O O O O O Si O O O O O O Hf O O O O O Hf O O Hf O Hf O O Hf O O O Hf Hf O Hf Hf O O Hf O O O O Hf Hf O Hf Hf Hf O O O O Hf O O O O O O O Hf O Hf Hf O O Hf O O O O Hf Hf Hf O Hf O O O O O Ti O O Ti Ti O O O Ti", "tags": "100111101110010111010010101001011010100111000111111010001110000100111010112212212112222221111121121222211212222121211112221111112122212121211122111111111111", "positions_angstrom": [[4.204, 5.561, 13.134], [10.06, 7.42, 6.452], [2.42, 7.739, 7.591], [5.032, 10.25, 10.567], [9.5, 7.227, 13.321], [0.594, 3.687, 9.501], [3.926, 7.579, 9.654], [6.4, 3.985, 6.999], [3.886, 10.198, 13.087], [3.041, 2.69, 12.897], [7.822, 2.398, 11.57], [7.18, 6.887, 6.146], [9.618, 8.591, 7.504], [2.38, 0.321, 10.8], [2.889, 2.609, 8.515], [0.648, 9.167, 9.864], [10.489, 2.996, 12.538], [7.484, 4.917, 9.681], [6.654, 5.325, 6.056], [8.317, 6.104, 13.32], [2.307, 5.9, 5.795], [6.117, 7.909, 5.416], [4.741, 6.271, 10.252], [0.992, 3.598, 6.989], [4.213, 4.717, 9.998], [8.722, 7.001, 5.587], [0.808, 6.426, 10.29], [6.251, 1.048, 8.563], [8.091, 9.01, 7.869], [0.403, 6.553, 13.787], [3.432, 8.661, 8.441], [9.43, 2.158, 11.603], [0.266, 2.682, 16.975], [0.709, 1.144, 8.436], [6.348, 6.079, 9.885], [4.889, 4.062, 7.568], [0.008, 4.994, 10.332], [2.571, 5.163, 8.27], [4.986, 8.916, 6.041], [3.288, 2.053, 14.37], [1.537, 10.487, 9.44], [1.793, 8.198, 12.06], [0.806, 8.001, 5.548], [0.138, 6.085, 7.213], [6.625, 2.439, 6.418], [3.378, 6.486, 14.129], [7.182, 1.047, 11.028], [9.705, 7.854, 11.813], [7.286, 3.73, 10.805], [9.003, 5.413, 9.878], [3.846, 0.339, 11.576], [2.778, 10.134, 8.434], [0.62, 7.922, 10.976], [1.266, 2.675, 8.324], [3.678, 4.028, 8.635], [6.469, 0.862, 6.938], [4.607, 6.436, 11.846], [8.126, 9.318, 15.145], [5.58, 5.067, 13.823], [7.447, 4.266, 8.198], [7.717, 10.283, 6.882], [4.834, 8.659, 7.647], [3.55, 8.438, 5.354], [6.484, 0.138, 9.886], [1.484, 5.181, 7.044], [7.299, 7.582, 7.632], [10.46, 4.488, 11.895], [7.542, 9.48, 9.369], [9.257, 8.454, 14.365], [5.354, 0.035, 6.013], [4.031, 1.953, 11.828], [2.321, 7.546, 5.976], [1.83, 8.417, 15.295], [9.901, 2.869, 14.072], [3.693, 4.427, 22.595], [6.139, 7.921, 22.643], [7.871, 0.892, 18.928], [6.458, 6.169, 20.83], [7.575, 0.922, 21.11], [1.482, 2.421, 12.51], [3.738, 6.166, 20.634], [10.376, 4.376, 18.826], [2.597, 8.094, 18.736], [8.992, 9.669, 20.634], [7.576, 4.42, 21.116], [8.946, 7.922, 22.591], [3.692, 0.922, 22.586], [2.327, 7.918, 21.112], [6.134, 0.917, 22.635], [1.374, 4.409, 17.44], [5.122, 0.992, 18.82], [5.719, 0.894, 15.281], [9.421, 9.662, 18.531], [5.132, 4.55, 18.782], [8.94, 0.924, 22.587], [5.106, 7.906, 18.781], [1.311, 7.754, 17.134], [10.24, 6.169, 22.219], [0.536, 9.737, 17.157], [2.327, 4.421, 21.117], [4.992, 9.667, 22.214], [6.457, 2.672, 20.828], [1.212, 9.67, 20.832], [6.58, 4.605, 17.253], [0.153, 6.059, 16.939], [6.137, 4.416, 22.646], [10.435, 0.964, 18.839], [8.986, 2.675, 20.634], [4.989, 6.168, 22.222], [2.324, 0.921, 21.115], [3.737, 2.677, 20.636], [9.273, 6.154, 18.506], [7.578, 7.919, 21.116], [4.116, 2.781, 18.559], [1.208, 6.169, 20.825], [10.382, 7.863, 18.697], [7.92, 6.216, 17.055], [7.867, 7.995, 18.945], [9.297, 2.594, 18.485], [8.944, 4.427, 22.592], [3.74, 9.667, 20.63], [1.207, 2.67, 20.825], [8.285, 9.586, 16.803], [5.626, 9.659, 17.224], [2.602, 0.86, 18.996], [7.414, 2.798, 13.131], [1.479, 1.042, 17.362], [6.816, 8.401, 15.227], [10.239, 9.669, 22.221], [3.999, 6.236, 18.494], [0.889, 7.917, 22.642], [0.883, 0.921, 22.644], [4.989, 2.67, 22.221], [8.261, 2.044, 16.685], [0.887, 4.417, 22.642], [2.742, 2.803, 17.112], [3.696, 7.92, 22.584], [4.059, 9.726, 18.504], [10.238, 2.67, 22.219], [6.611, 7.867, 17.25], [2.599, 4.453, 19.047], [6.526, 0.942, 17.303], [6.463, 9.668, 20.822], [8.986, 6.172, 20.634], [3.204, 0.029, 16.547], [5.67, 2.779, 17.138], [5.403, 6.218, 16.906], [8.386, 2.158, 14.828], [7.555, 4.046, 15.366], [3.302, 4.267, 12.805], [7.287, 4.673, 13.732], [1.944, 7.525, 13.79], [7.845, 4.278, 18.829], [2.626, 6.075, 17.035], [8.3, 0.358, 14.54], [4.084, 0.478, 14.86]]}, "structure_after_r2SCAN": {"cell_angstrom": [10.5, 10.5, 28.0], "elements": "Si Si O O Si O O Si O Si Si Si O O O O Si Si O O O O Si O O O O O Si O Si O O O O O Si O Si O Si O O O O O O O O O Si O Si Si Si Si O Si O O O O O Si Si O O O O O O Si O O O O O O Hf O O O O O Hf O O Hf O Hf O O Hf O O O Hf Hf O Hf Hf O O Hf O O O O Hf Hf O Hf Hf Hf O O O O Hf O O O O O O O Hf O Hf Hf O O Hf O O O O Hf Hf Hf O Hf O O O O O Ti O O Ti Ti O O O Ti", "tags": "100111101110010111010010101001011010100111000111111010001110000100111010112212212112222221111121121222211212222121211112221111112122212121211122111111111111", "positions_angstrom": [[4.158, 5.631, 13.112], [10.06, 7.42, 6.452], [2.42, 7.739, 7.591], [5.044, 10.262, 10.529], [9.399, 7.39, 13.162], [0.576, 3.718, 9.464], [3.91, 7.598, 9.66], [6.4, 3.985, 6.999], [3.935, 10.3, 13.016], [3.013, 2.774, 12.714], [7.792, 2.497, 11.503], [7.18, 6.887, 6.146], [9.618, 8.591, 7.504], [2.378, 0.333, 10.774], [2.889, 2.609, 8.515], [0.619, 9.214, 9.772], [10.502, 3.104, 12.378], [7.468, 4.986, 9.638], [6.654, 5.325, 6.056], [8.174, 6.314, 13.105], [2.307, 5.9, 5.795], [6.117, 7.909, 5.416], [4.743, 6.296, 10.236], [0.992, 3.598, 6.989], [4.216, 4.739, 9.987], [8.722, 7.001, 5.587], [0.801, 6.487, 10.144], [6.251, 1.048, 8.563], [8.091, 9.01, 7.869], [0.274, 6.713, 13.697], [3.432, 8.661, 8.441], [9.399, 2.29, 11.477], [0.226, 3.134, 16.73], [0.709, 1.144, 8.436], [6.333, 6.141, 9.81], [4.889, 4.062, 7.568], [-0.001, 5.066, 10.238], [2.571, 5.163, 8.27], [4.986, 8.916, 6.041], [3.181, 2.146, 14.195], [1.538, 10.509, 9.416], [1.78, 8.229, 11.92], [0.806, 8.001, 5.548], [0.138, 6.085, 7.213], [6.625, 2.439, 6.418], [3.253, 6.558, 14.032], [7.162, 1.117, 11.015], [9.666, 7.939, 11.64], [7.219, 3.815, 10.753], [8.986, 5.478, 9.811], [3.862, 0.397, 11.504], [2.778, 10.134, 8.434], [0.595, 7.962, 10.851], [1.266, 2.675, 8.324], [3.678, 4.028, 8.635], [6.469, 0.862, 6.938], [4.69, 6.458, 11.836], [8.061, 9.605, 14.887], [5.473, 5.128, 13.918], [7.447, 4.266, 8.198], [7.717, 10.283, 6.882], [4.834, 8.659, 7.647], [3.55, 8.438, 5.354], [6.502, 0.156, 9.886], [1.484, 5.181, 7.044], [7.299, 7.582, 7.632], [10.463, 4.621, 11.81], [7.563, 9.5, 9.371], [9.141, 8.66, 14.136], [5.354, 0.035, 6.013], [4.034, 2.025, 11.683], [2.321, 7.546, 5.976], [1.765, 8.739, 15.027], [9.994, 2.996, 13.927], [3.663, 4.885, 22.336], [6.109, 8.379, 22.384], [7.837, 1.314, 18.679], [6.428, 6.627, 20.571], [7.545, 1.38, 20.851], [1.479, 2.512, 12.239], [3.708, 6.624, 20.375], [10.351, 4.831, 18.578], [2.564, 8.546, 18.511], [8.962, 10.127, 20.374], [7.546, 4.878, 20.857], [8.916, 8.38, 22.332], [3.662, 1.38, 22.326], [2.297, 8.376, 20.853], [6.104, 1.375, 22.376], [1.333, 4.862, 17.188], [5.078, 1.452, 18.582], [5.717, 1.288, 15.053], [9.376, 10.102, 18.273], [5.113, 5.001, 18.53], [8.91, 1.382, 22.328], [5.076, 8.348, 18.54], [1.266, 8.21, 16.924], [10.21, 6.627, 21.96], [0.481, 10.186, 16.883], [2.297, 4.879, 20.858], [4.962, 10.125, 21.955], [6.427, 3.13, 20.569], [1.182, 10.128, 20.573], [6.528, 5.059, 16.99], [0.105, 6.524, 16.703], [6.108, 4.874, 22.387], [10.412, 1.408, 18.581], [8.956, 3.133, 20.375], [4.959, 6.626, 21.963], [2.294, 1.379, 20.856], [3.707, 3.135, 20.377], [9.227, 6.602, 18.246], [7.548, 8.377, 20.857], [4.076, 3.238, 18.302], [1.178, 6.627, 20.566], [10.344, 8.317, 18.466], [7.868, 6.66, 16.791], [7.83, 8.437, 18.696], [9.279, 3.038, 18.243], [8.914, 4.885, 22.333], [3.71, 10.125, 20.371], [1.177, 3.128, 20.566], [8.27, 9.862, 16.53], [5.595, 10.107, 16.99], [2.568, 1.325, 18.74], [7.412, 2.974, 13.048], [1.442, 1.481, 17.113], [6.677, 8.81, 14.966], [10.209, 10.127, 21.962], [3.964, 6.681, 18.244], [0.859, 8.375, 22.383], [0.853, 1.379, 22.385], [4.959, 3.128, 21.962], [8.275, 2.321, 16.462], [0.857, 4.875, 22.383], [2.712, 3.24, 16.847], [3.666, 8.378, 22.325], [4.029, 10.168, 18.277], [10.208, 3.128, 21.96], [6.558, 8.304, 17.011], [2.577, 4.895, 18.78], [6.463, 1.394, 17.08], [6.433, 10.126, 20.563], [8.956, 6.63, 20.375], [3.161, 0.338, 16.384], [5.639, 3.227, 16.872], [5.343, 6.659, 16.652], [8.438, 2.374, 14.646], [7.679, 4.382, 15.204], [3.283, 4.35, 12.679], [7.205, 4.868, 13.6], [1.849, 7.64, 13.668], [7.819, 4.716, 18.543], [2.573, 6.538, 16.807], [8.31, 0.612, 14.261], [4.115, 0.666, 14.725]]}, "run_times": ["melt and quench of 2 cells with the learned potential PET-MAD, 64 runs (156 atoms): 2,020 to 5,730 s each on 4 vCPUs (AMD EPYC, Intel Xeon).", "r²SCAN relaxation, 128 runs (156 atoms): 102 to 724 s each on 16 vCPUs (AMD EPYC, Intel Xeon).", "HSE06 single point, 4 runs (156 atoms): 364 to 575 s each on 16 vCPUs (AMD EPYC)."]}